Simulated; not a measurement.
{"formula": "Pd4Au3In4", "space_group": "Immm", "property": "orbital make-up of the electronic states", "method": {"name": "r²SCAN, with Löwdin's projections of the states", "program": "our DFT code", "known_error": "In our tests on 61 crystals, our DFT code and VASP agreed within 0.05 eV on a centre and 1 point on a share nine times in ten, but another choice of orbitals often changes a share by 10 to 60% of itself, and typically moves a centre by 0.1 eV, or by 0.3 for an early metal's d and 0.7 for a metal's p."}, "notes": ["Our DFT code projects the states on free atoms' orbitals, made orthogonal by Löwdin's method, and our own script averages over energy, so counts and shares are approximate.", "A shell's centre is the mean energy of the middle 80% of its filled states, over all its element's atoms, and its marks are the means around their 10% and 90% points. Its count includes its share of the bonds, so a formally empty shell has one too.", "Energies are from the Fermi level, and states are counted down to −12 eV, or −17 for In 5s and In 5p. A shell may have gaps between its marks, so its centre is a mean and needn't be a level. Weight in a distant band can pull a mark far out, and the centre too.", "Densities of states are of both spins, and are converged to about 5%, except beside narrow peaks and in dips. Those at the Fermi level are averaged over about 0.1 eV, so beside a steep edge they take in its tail.", "The rest of the states lies in shells that aren't named, such as most elements' outer s, or in no orbital, as between the atoms. Most metals' empty p shells aren't projected on, so their neighbours' counts and shares take in part of that weight.", "These states are calculated without spin–orbit coupling, which would split Au 5d and In 5p."], "values": {"filled_shells": {"Pd 4d": {"electrons_per_atom": 9.4, "centre_eV": -2.84, "lower_mark_eV": -4.8, "upper_mark_eV": -1.5}, "Au 5d": {"electrons_per_atom": 9.6, "centre_eV": -4.8, "lower_mark_eV": -5.9, "upper_mark_eV": -2.7}, "In 5s": {"electrons_per_atom": 1.2, "centre_eV": -6.02, "lower_mark_eV": -8.7, "upper_mark_eV": -1.1}, "In 5p": {"electrons_per_atom": 2.1, "centre_eV": -3.8, "lower_mark_eV": -7.3, "upper_mark_eV": -0.6}}, "states_at_the_fermi_level_per_eV_per_atom": 0.28, "mean_states_per_eV_per_atom_in_ranges_from_the_fermi_level": {"−1.5 to 0 eV": 0.45, "−0.3 to 0 eV": 0.3, "0 to 0.3 eV": 0.32, "0 to 1.5 eV": 0.29}, "shares_at_the_fermi_level_percent": {"In 5p": 41, "Pd 4d": 25, "In 5s": 12, "Au 5d": 6, "the rest": 15}, "states_at_the_fermi_level_per_eV_per_atom_of_its_element": {"Pd 4d": 0.2, "Au 5d": 0.06, "In 5s": 0.096, "In 5p": 0.32}}, "structure": {"cell": {"a": 3.588, "b": 4.38, "c": 25.648}, "sites": [["Pd", "4i", 0, 0, 0.0878], ["Pd", "4i", 0, 0, 0.2515], ["Au", "2b", 0, 0.5, 0.5], ["Au", "4j", 0.5, 0, 0.3382], ["In", "4i", 0, 0, 0.4321], ["In", "4j", 0.5, 0, 0.1732]], "relaxed_in": "r²SCAN", "starting_structure": "a calculated one from the Alexandria database"}, "ground_state": {"method": "r²SCAN", "program": "our DFT code", "energy_above_hull_meV_per_atom": 48, "magnetic_order": "none"}, "notes_on_the_results": {"notes": ["Within 1.5 eV of the Fermi level the density of states, per eV and atom and averaged over about 0.1 eV, is highest (0.80) at the lower end of that range. Within 1.5 eV of the Fermi level it is lowest (0.26) at +0.95 eV."]}, "run_times": {"this_property": ["Our DFT code, r²SCAN single point with density of states (11 atoms, 10×10×10 k-mesh, 19×19×19 k-mesh for the density of states): 2.2 min on 16 vCPUs (Intel Xeon)."]}}